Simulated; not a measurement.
{"formula": "CaLaRhPd", "space_group": "Amm2", "property": "relaxed structure and formation energy", "method": {"name": "r²SCAN", "program": "dft", "known_error": "On alloys and other crystals with few anions or none in our tests, it missed measured formation enthalpies by 0.05 eV per atom and volumes by 1.5% on average. Its competing phases and elements may have used any of our builds. Put on one zero, their energies agreed within 0.13 meV per atom in nine of ten, but about one magnetic run in fifty ended in another state."}, "notes": ["A learned potential took the relaxation's first steps, and DFT finished it. No distortion of lower symmetry was looked for, except any that an order of spins or orbitals brings, so the crystal may be unstable against one.", "The hull is built from a list of measured and predicted phases of these elements, in the same method. Most of those were relaxed by a learned potential and then loosely by DFT, which in a few left the potential's cell as it was.", "In our tests the cohesive energies of 22 transition metals missed by 0.4 eV per atom on average, and a compound carries its elements' errors in proportion.", "The states at the Fermi level are averaged over about 0.1 eV.", "Our list of phases has no other structure of this formula, so none was compared."], "structure": {"cell": {"a": 4.17, "b": 3.981, "c": 11.292}, "sites": [["Ca", "2a", 0, 0, 0], ["La", "2b", 0.5, 0, 0.2786], ["Rh", "2a", 0, 0, 0.7243], ["Pd", "2b", 0.5, 0, 0.5598]], "relaxed_in": "r²SCAN", "before_relaxation": {"source": "a calculated one from the Alexandria database", "space_group": "Amm2", "cell": {"a": 4.221, "b": 3.995, "c": 11.263}, "sites": [["Ca", "2a", 0, 0, 0], ["La", "2b", 0.5, 0, 0.2788], ["Rh", "2a", 0, 0, 0.7254], ["Pd", "2b", 0.5, 0, 0.5589]]}}, "values": {"formation_energy_eV_per_atom": -0.705, "energy_above_hull_meV_per_atom": 36, "cohesive_energy_eV_per_atom": 4.59, "band_gap_eV": 0.0, "states_at_fermi_level_per_eV_per_atom": 0.17, "unenhanced_sommerfeld_coefficient_mJ_per_K2_per_mol_of_atoms": 0.41, "density_g_per_cm3": 6.88, "volume_Å3_per_atom": 23.43, "magnetic_order": "none", "dimensions_of_bonding": 3, "is_polar": true, "nearest_neighbours_Å": {"Rh–Pd": 2.79, "La–Rh": 2.95, "Ca–Pd": 2.96}, "neighbours": {"Ca": "4 Pd at 2.96 Å, 3 Rh (1 at 3.11 and 2 at 3.22 Å) and 6 La (2 at 3.77 and 4 at 3.82 Å)", "La": "4 Rh at 2.95 Å, 3 Pd (2 at 3.17 and 1 at 3.18 Å), 6 Ca (2 at 3.77 and 4 at 3.82 Å) and 2 La at 3.98 Å", "Rh": "2 Pd at 2.79 Å, 4 La at 2.95 Å and 3 Ca (1 at 3.11 and 2 at 3.22 Å)", "Pd": "2 Rh at 2.79 Å, 4 Ca at 2.96 Å and 3 La (2 at 3.17 and 1 at 3.18 Å)"}, "shortest_distances_of_other_pairs_Å": {"Ca–Ca": 3.98, "Rh–Rh": 3.98, "Pd–Pd": 3.98}, "lowest_mixture_of_other_formulas": [{"formula": "CaPd", "space_group": "Cmcm", "share_of_atoms": 0.5, "formation_energy_eV_per_atom": -0.67, "structure_is_by_analogy": true}, {"formula": "LaRh", "space_group": "P6_3/mmc", "share_of_atoms": 0.5, "formation_energy_eV_per_atom": -0.812, "structure_is_from": "Alexandria"}], "energy_above_that_mixture_meV_per_atom": 36}, "notes_on_the_results": {"notes": ["The formation energy is relative to fcc Ca, double hcp La, fcc Rh and fcc Pd (ferromagnetic in r²SCAN, unlike the real metal; the moments lower that metal by about 10 meV per Pd atom).", "No lower state came from starting with parallel or opposed spins.", "It has no gap, as the valence and conduction bands overlap, by at least 0.36 eV."]}, "run_times": {"relaxation_and_ground_state": ["The learned potential PET-MAD, first guess at the structure, which DFT may not use (4 atoms): 12 s on 4 vCPUs (AMD EPYC).", "r²SCAN single point, 10 runs: from 9 s (4 atoms, 400 k-points, light settings) to 59 s (8 atoms, 288 k-points, spin-polarised, light settings) on 4 vCPUs, summing to 3.6 min.", "r²SCAN single point, 2 runs (8 atoms, spin-polarised, light settings): 12 s (270 k-points) and 13 s (200 k-points) on 16 vCPUs (AMD EPYC).", "r²SCAN relaxation, 2 runs (4 atoms): 16 s (200 k-points, 7 steps) and 19 s (400 k-points, 4 steps) on 4 vCPUs (AMD EPYC).", "r²SCAN relaxation (4 atoms, 2,304 k-points, 6 steps): 34 s on 16 vCPUs (AMD EPYC).", "r²SCAN single point with band energies, 3 runs (4 atoms, 480 k-points): from 13 s (bands at 22 k-points) to 31 s (bands at 358 k-points) on 4 vCPUs (Intel Xeon), summing to 59 s.", "r²SCAN single point with band energies (4 atoms, 480 k-points, bands at 1,285 k-points): 16 s on 16 vCPUs (AMD EPYC).", "Together these used 41 vCPU-minutes."]}}